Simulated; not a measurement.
{"formula": "CaY2Pd4Ga2", "space_group": "C2/m", "property": "relaxed structure and formation energy", "method": {"name": "r²SCAN", "program": "dft", "known_error": "On alloys and other crystals with few anions or none in our tests, it missed measured formation enthalpies by 0.05 eV per atom and volumes by 1.5% on average. Its competing phases and elements may have used any of our builds. Put on one zero, their energies agreed within 0.13 meV per atom in nine of ten, but about one magnetic run in fifty ended in another state."}, "notes": ["A learned potential took the relaxation's first steps, and DFT finished it. No distortion of lower symmetry was looked for, except any that an order of spins or orbitals brings, so the crystal may be unstable against one.", "The hull is built from a list of measured and predicted phases of these elements, in the same method. Most of those were relaxed by a learned potential and then loosely by DFT, which in a few left the potential's cell as it was.", "In our tests the cohesive energies of 22 transition metals missed by 0.4 eV per atom on average, and a compound carries its elements' errors in proportion.", "The states at the Fermi level are averaged over about 0.1 eV.", "A label such as Pd1 counts that element's sites, in the structure's order.", "Our list of phases has no other structure of this formula, so none was compared."], "values": {"formation_energy_eV_per_atom": -0.839, "energy_above_hull_meV_per_atom": 57, "cohesive_energy_eV_per_atom": 4.44, "band_gap_eV": 0.0, "states_at_fermi_level_per_eV_per_atom": 0.51, "unenhanced_sommerfeld_coefficient_mJ_per_K2_per_mol_of_atoms": 1.2, "density_g_per_cm3": 7.02, "volume_Å3_per_atom": 20.57, "magnetic_order": "none", "dimensions_of_bonding": 3, "is_polar": false, "nearest_neighbours_Å": {"Pd–Ga": 2.53, "Y–Pd": 2.82, "Ca–Pd": 2.99}, "neighbours": {"Ca": "8 Pd (2 at 2.99, 4 at 3.17 and 2 at 3.41 Å) and 6 Ga (4 at 3.52 and 2 at 3.54 Å)", "Y": "6 Pd (1 at 2.82, 1 at 2.94 and 4 at 3.04 Å), 4 Ga (1 at 3.25, 2 at 3.34 and 1 at 3.39 Å) and 1 Y at 3.36 Å", "Pd1": "2 Ga at 2.62 Å, 2 Pd at 2.72 and 2.85 Å, 5 Y (1 at 2.94 and 4 at 3.04 Å) and 1 Ca at 3.41 Å", "Pd2": "3 Ga (2 at 2.53 and 1 at 2.64 Å), 3 Pd (2 at 2.73 and 1 at 2.85 Å), 1 Y at 2.82 Å and 3 Ca (1 at 2.99 and 2 at 3.17 Å)", "Ga": "5 Pd (2 at 2.53, 2 at 2.62 and 1 at 2.64 Å), 4 Y (1 at 3.25, 2 at 3.34 and 1 at 3.39 Å) and 3 Ca (2 at 3.52 and 1 at 3.54 Å) [distorted icosahedron]"}, "shortest_distances_of_other_pairs_Å": {"Ca–Y": 3.98}, "lowest_mixture_of_other_formulas": [{"formula": "YPdGa", "space_group": "Pnma", "share_of_atoms": 0.463, "formation_energy_eV_per_atom": -0.944, "structure_is_from": "the Materials Project"}, {"formula": "Ca2Pd2Ga", "space_group": "C2/c", "share_of_atoms": 0.278, "formation_energy_eV_per_atom": -0.8, "structure_is_from": "the Materials Project"}, {"formula": "Y4Pd12Ga", "space_group": "Im-3m", "share_of_atoms": 0.21, "formation_energy_eV_per_atom": -0.91, "structure_is_from": "Alexandria"}, {"formula": "Y3Pd5", "space_group": "Cmcm", "share_of_atoms": 0.049, "formation_energy_eV_per_atom": -0.93, "structure_is_from": "Alexandria"}], "energy_above_that_mixture_meV_per_atom": 57}, "structure": {"cell": {"a": 10.189, "b": 4.282, "c": 8.547, "beta": 96.72}, "sites": [["Ca", "2a", 0, 0, 0], ["Y", "4i", 0.379, 0, 0.6173], ["Pd", "4i", 0.0917, 0, 0.6289], ["Pd", "4i", 0.2745, 0, 0.9083], ["Ga", "4i", 0.3168, 0, 0.2191]], "relaxed_in": "r²SCAN", "before_relaxation": {"source": "a calculated one from the Open Quantum Materials Database", "space_group": "C2/m", "cell": {"a": 10.3, "b": 4.316, "c": 8.599, "beta": 96.64}, "sites": [["Ca", "2a", 0, 0, 0], ["Y", "4i", 0.3784, 0, 0.6164], ["Pd", "4i", 0.0898, 0, 0.6298], ["Pd", "4i", 0.2757, 0, 0.9085], ["Ga", "4i", 0.3173, 0, 0.2219]]}}, "notes_on_the_results": {"notes": ["The formation energy is relative to fcc Ca, hcp Y (ferromagnetic in r²SCAN, unlike the real metal; the moments lower that metal by about 40 meV per Y atom), fcc Pd (ferromagnetic in r²SCAN, unlike the real metal; the moments lower that metal by about 10 meV per Pd atom) and α-Ga.", "No lower state came from starting with parallel spins."]}, "run_times": {"relaxation_and_ground_state": ["The learned potential PET-MAD, first guess at the structure, which DFT may not use (9 atoms): 11 s on 4 vCPUs (AMD EPYC).", "r²SCAN single point, 2 runs (9 atoms): 7 s (200 k-points, light settings) and 14 s (60 k-points, spin-polarised) on 4 vCPUs (AMD EPYC).", "r²SCAN single point, 3 runs (9 atoms): from 8 s (200 k-points, spin-polarised, light settings) to 16 s (480 k-points) on 16 vCPUs (AMD EPYC), summing to 34 s.", "r²SCAN relaxation (9 atoms, 225 k-points, 6 steps): 14 s on 16 vCPUs (AMD EPYC).", "r²SCAN single point with band energies (9 atoms, 240 k-points, bands at 347 k-points): 19 s on 16 vCPUs (AMD EPYC).", "Together these used 20 vCPU-minutes."]}}